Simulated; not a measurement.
{"material": "Pt on AlP(001)", "family": "semiconductors under one contact", "design": {"semiconductor": "AlP", "face": "(001)", "contact": "Pt"}, "name": "Pt on AlP(001)", "semiconductor": "AlP", "semiconductor_face": "(001)", "contact": "Pt", "contact_structure": "fcc", "contact_space_group": "Fm-3m", "spin": "none, so any magnetic order is left out", "terminating_element": null, "segregated_element": null, "method": "Periodic cells of alternating semiconductor and contact, each with two interfaces and its own orientation of the contact, which takes the strain. The learned potential PET-MAD chose each cell's endings and arrangement. Our DFT code then relaxed all but the semiconductor's middle in r²SCAN (PAW, 480 eV). A barrier joins r²SCAN's Fermi level to the bulk's HSE06 band edges through the electrostatic potential in that middle, with spin–orbit coupling in the valence edge. It and the interface energy are means of the cell's two interfaces. The interface energy is against the bulk semiconductor and the strained contact, whose strain energy is the learned potential's, at the chemical potentials given, which are in the middle of any range that is left free, and against the pure element for any added atoms. That with no reservoir has each cell at the potentials that favour it least, of those that the two crystals allow. A relaxation has settled once its forces are under 0.12 eV/Å and the next step promises under 0.03 eV, or once they are under 0.35 eV/Å and two steps have gained under 0.03 eV.", "check_against_measurements": {"summary": "The calculated electron barriers were compared with 84 published values, for cleanly laid metals and a few silicides on 16 semiconductors, and their difference between two semiconductors under one contact was 0.42 eV off (root mean square), or 0.38 eV without two partly finished cases. Diamond, SiC, GaN and ZnO were then set aside, as their barriers had been 0.6 to 1.2 eV off in separate checks of changing the contact, and on the other eleven it was 0.30 eV off, against 0.58 eV for predicting none, with barriers that were 0.16 eV too low on average, and nearly 0.4 eV on ZnS, ZnTe and CdTe. The difference between two contacts on one III–V crystal was worse than predicting none, and so was that between two nitrides or other such compounds on Si or Ge. On Ge, counting a later comparison, six of the seven contacts that were calculated under 0.35 eV measure 0.49 to 0.60. The ordered alloys, InAs, GaSb, AlSb, AlP, BP, BAs, BeTe, CdSe, the polar faces of CdS, compound contacts on any of these but Si and Ge, hole barriers, interface energies and the effect of changing the face are unchecked.", "properties": {"electron barrier": {"bar": "missed, with an error in a change of 0.42 eV, against a bar of 0.40 and 1.50 for predicting no change, once two partly finished cases are counted", "least_change_taken_as_resolved": "0.45 eV"}}, "failed": {"a barrier's change between two contacts on one III–V crystal": "an error in a change of 0.22 eV, against a bar of 0.40 and 0.17 for predicting no change", "a barrier's change between two nitrides or other such compounds on Si or Ge": "an error in a change of 0.36 eV, against a bar of 0.40 and 0.26 for predicting no change"}}, "notes": ["every interface is clean and at 0 K; the search lets the outer 3 to 4 Å of each crystal mix, which for a reactive metal can take up most or all of the contact, as that may be only 11 Å thick", "the search is short and can miss the lowest arrangement, and the barriers have no image lowering or band bending", "the k-mesh is shifted to leave out the zone's centre, so states at a band's very edge aren't sampled; a negative barrier means that the Fermi level lies in the band, and its size is rough", "VASP supplied the band edges' small steps from the k-mesh to the true extrema, and the spin–orbit shift"], "caution": "Some of these results are doubtful; see the notes after them.", "electron_barrier_eV": 0.96, "hole_barrier_eV": 1.3, "hse06_band_gap_eV": 2.26, "interface_energy_J_per_m2": -1.91, "interface_energy_with_no_reservoir_J_per_m2": -1.35, "values_are": "means over the cells", "cells_without_a_result": 0, "barrier_standard_error_eV": 0.12, "barrier_standard_error_is": "from the difference between a cell's two interfaces", "chemical_potentials_against_the_elements_eV": {"Al": -0.75, "P": -0.75, "Pt": 0.0}, "cells": [{"contact_face": "(100)", "contact_strains_percent": [-1.8, -1.8], "area_angstrom2": 74.9, "formula": "Al52P45Pt71", "electron_barrier_eV": 1.07, "hole_barrier_eV": 1.19, "interface_energy_J_per_m2": -1.8, "k_mesh": [4, 4, 1], "largest_force_eV_per_angstrom": 0.109, "relaxation_settled": true, "thickest_mixed_layer_angstrom": 5.1, "contact_atoms": 71, "contact_atoms_over_3.6_angstrom_from_the_semiconductors": 18, "structure_from_the_learned_potential": {"lattice_angstrom": [[3.869, 7.738, 0.0], [-7.738, 3.869, 0.0], [-1.338, 3.191, 40.085]], "species": ["Al", "Al", "Pt", "Pt", "Pt", "Pt", "Pt", "Pt", "Pt", "Pt", "P", "Al", "Al", "Pt", "Pt", "Pt", "Al", "Pt", "Al", "Pt", "P", "Pt", "Pt", "Pt", "P", "P", "Pt", "Pt", "Pt", "Pt", "P", "Al", "Al", "Al", "Al", "Al", "P", "P", "P", "P", "P", "Al", "Al", "Al", "Al", "Al", "P", "P", "P", "P", "P", "Al", "Al", "Al", "Al", "Al", "P", "P", "P", "P", "P", "Al", "Al", "Al", "Al", "Al", "P", "P", "P", "P", "P", "Al", "Al", "Al", "Al", "Al", "P", "P", "P", "P", "P", "Al", "Al", "Al", "Al", "Al", "P", "P", "P", "P", "P", "Al", "Al", "Al", "Al", "Al", "P", "P", "P", "P", "P", "Al", "Al", "Al", "Al", "Al", "P", "P", "P", "Pt", "Pt", "P", "P", "Pt", "Pt", "Pt", "Pt", "Al", "Pt", "Pt", "Pt", "Pt", "Pt", "Al", "Al", "Al", "Pt", "Al", "Pt", "Pt", "Pt", "Pt", "Pt", "Pt", "Pt", "Pt", "Pt", "Al", "Pt", "Pt", "Pt", "Pt", "Pt", "Pt", "Pt", "Pt", "Pt", "Pt", "Pt", "Pt", "Pt", "Pt", "Pt", "Pt", "Pt", "Pt", "Pt", "Pt", "Pt", "Pt", "Pt", "Pt", "Pt", "Pt", "Pt", "Pt", "Pt", "Pt"], "cartesian_positions_angstrom": [[-1.662, 3.27, -15.445], [-1.158, 8.594, -15.26], [-4.211, 3.272, -15.084], [0.933, 2.866, -15.332], [-3.707, 9.059, -15.116], [-7.276, 4.087, -15.127], [-1.408, 6.076, -15.071], [1.373, 8.462, -14.988], [1.318, 5.648, -15.092], [-4.135, 6.132, -14.991], [-5.489, 4.664, -13.796], [-5.337, 7.807, -13.571], [2.834, 6.834, -13.511], [-0.296, 4.29, -13.352], [-2.563, 2.639, -12.971], [-2.07, 10.101, -13.062], [-0.186, 1.847, -13.227], [-2.835, 7.506, -12.944], [-2.644, 5.104, -13.013], [0.25, 6.975, -12.723], [-0.337, 9.063, -11.971], [-6.223, 4.794, -11.608], [2.342, 8.295, -11.572], [1.485, 3.667, -11.286], [-3.995, 8.05, -11.067], [0.364, 5.646, -10.781], [-3.99, 2.888, -10.38], [-3.829, 5.817, -10.619], [-3.735, 10.198, -10.43], [-1.512, 4.326, -10.825], [-0.026, 0.91, -9.84], [-2.154, 1.982, -9.004], [2.06, 5.872, -9.005], [-1.881, 9.771, -8.89], [-5.598, 5.689, -8.949], [-2.167, 5.738, -8.878], [-1.891, 3.836, -7.491], [1.938, 3.862, -7.648], [-1.914, 7.738, -7.608], [1.83, 7.761, -7.541], [-5.765, 3.882, -7.402], [-0.044, 7.73, -6.149], [-3.826, 3.865, -6.109], [-3.876, 7.742, -6.209], [-0.054, 0.016, -6.171], [0.063, 3.868, -6.172], [0.0, 9.673, -4.788], [-3.869, 5.804, -4.788], [-3.869, 9.673, -4.788], [0.0, 1.935, -4.788], [0.0, 5.804, -4.788], [1.935, 5.804, -3.42], [-1.935, 1.935, -3.42], [-1.935, 5.804, -3.42], [-1.935, 9.673, -3.42], [-5.804, 5.804, -3.42], [1.935, 7.738, -2.052], [-1.935, 3.869, -2.052], [-1.935, 7.738, -2.052], [-5.804, 3.869, -2.052], [1.935, 3.869, -2.052], [-3.869, 7.738, -0.684], [0.0, 0.0, -0.684], [0.0, 3.869, -0.684], [0.0, 7.738, -0.684], [-3.869, 3.869, -0.684], [-3.869, 9.673, 0.684], [0.0, 1.935, 0.684], [0.0, 5.804, 0.684], [-3.869, 1.935, 0.684], [-3.869, 5.804, 0.684], [-1.935, 5.804, 2.052], [-1.935, 9.673, 2.052], [-5.804, 5.804, 2.052], [1.935, 5.804, 2.052], [-1.935, 1.935, 2.052], [-1.935, 7.738, 3.42], [-5.804, 3.869, 3.42], [1.935, 3.869, 3.42], [1.935, 7.738, 3.42], [-1.935, 3.869, 3.42], [0.0, 3.869, 4.788], [0.0, 7.738, 4.788], [-3.869, 3.869, 4.788], [-3.869, 7.738, 4.788], [0.0, 0.0, 4.788], [0.015, 5.82, 6.165], [-3.86, 1.926, 6.137], [-3.901, 5.811, 6.171], [-3.891, 9.68, 6.159], [0.026, 1.913, 6.165], [-1.932, 9.705, 7.481], [-1.926, 1.832, 7.498], [-1.945, 5.86, 7.498], [1.933, 5.814, 7.582], [-5.811, 5.824, 7.599], [-1.871, 3.823, 8.696], [-1.967, 7.829, 8.877], [-5.847, 3.832, 8.937], [1.917, 3.9, 8.981], [1.913, 7.72, 9.026], [-3.781, 3.815, 10.044], [-0.117, 3.907, 10.293], [-0.115, 7.545, 10.337], [-3.886, 7.981, 10.374], [-3.868, 11.514, 10.472], [-3.01, 5.807, 11.117], [0.334, 1.999, 11.633], [-3.025, 2.248, 11.707], [-0.732, 5.689, 11.862], [-4.106, 9.723, 12.171], [1.415, 5.258, 12.554], [-1.865, 10.222, 12.587], [-4.078, 4.27, 12.69], [-0.444, 8.399, 12.661], [-1.421, 1.082, 12.83], [-5.684, 6.785, 12.946], [-3.022, 6.779, 13.234], [1.493, 6.676, 14.455], [-1.995, 4.829, 14.622], [0.387, 1.7, 14.739], [-4.996, 2.601, 14.737], [-4.334, 8.295, 14.773], [-3.706, 10.765, 14.818], [0.587, 4.296, 14.83], [-2.3, 2.176, 14.946], [-1.503, 7.548, 14.902], [-4.743, 5.271, 15.023], [2.694, 8.197, 16.588], [-5.846, 6.919, 16.689], [-0.221, 5.968, 16.632], [-3.479, 3.735, 16.74], [-0.813, 3.288, 16.73], [0.075, 8.761, 16.736], [-6.191, 4.121, 16.795], [-2.752, 9.18, 16.778], [-3.15, 6.434, 16.759], [2.333, 5.644, 16.979], [-4.627, 5.3, 18.832], [-5.024, 2.571, 18.79], [-1.525, 7.594, 18.799], [-1.905, 4.898, 18.731], [0.387, 1.784, 18.763], [-3.879, 10.681, 18.825], [-4.262, 7.99, 18.77], [-2.305, 2.157, 18.808], [1.176, 7.204, 18.701], [0.773, 4.506, 18.796], [-6.181, 4.127, 20.823], [-2.706, 9.161, 20.875], [-3.05, 6.437, 20.808], [-3.462, 3.716, 20.842], [-1.139, 0.617, 20.844], [2.325, 5.677, 20.818], [-5.794, 6.852, 20.84], [0.016, 8.781, 20.809], [-0.362, 6.064, 20.806], [-0.777, 3.315, 20.816], [-3.892, 10.68, 22.939], [-4.236, 7.968, 22.934], [-4.616, 5.278, 22.787], [-5.046, 2.626, 22.921], [1.178, 7.245, 22.846], [0.797, 4.5, 22.828], [0.428, 1.788, 22.919], [-1.549, 7.652, 22.848], [-1.966, 4.868, 22.85], [-2.334, 2.191, 22.912]]}, "structure_relaxed_in_r2scan": {"lattice_angstrom": [[3.869, 7.738, 0.0], [-7.738, 3.869, 0.0], [-1.354, 3.226, 40.068]], "species": ["Al", "Al", "Pt", "Pt", "Pt", "Pt", "Pt", "Pt", "Pt", "Pt", "P", "Al", "Al", "Pt", "Pt", "Pt", "Al", "Pt", "Al", "Pt", "P", "Pt", "Pt", "Pt", "P", "P", "Pt", "Pt", "Pt", "Pt", "P", "Al", "Al", "Al", "Al", "Al", "P", "P", "P", "P", "P", "Al", "Al", "Al", "Al", "Al", "P", "P", "P", "P", "P", "Al", "Al", "Al", "Al", "Al", "P", "P", "P", "P", "P", "Al", "Al", "Al", "Al", "Al", "P", "P", "P", "P", "P", "Al", "Al", "Al", "Al", "Al", "P", "P", "P", "P", "P", "Al", "Al", "Al", "Al", "Al", "P", "P", "P", "P", "P", "Al", "Al", "Al", "Al", "Al", "P", "P", "P", "P", "P", "Al", "Al", "Al", "Al", "Al", "P", "P", "P", "Pt", "Pt", "P", "P", "Pt", "Pt", "Pt", "Pt", "Al", "Pt", "Pt", "Pt", "Pt", "Pt", "Al", "Al", "Al", "Pt", "Al", "Pt", "Pt", "Pt", "Pt", "Pt", "Pt", "Pt", "Pt", "Pt", "Al", "Pt", "Pt", "Pt", "Pt", "Pt", "Pt", "Pt", "Pt", "Pt", "Pt", "Pt", "Pt", "Pt", "Pt", "Pt", "Pt", "Pt", "Pt", "Pt", "Pt", "Pt", "Pt", "Pt", "Pt", "Pt", "Pt", "Pt", "Pt", "Pt", "Pt"], "cartesian_positions_angstrom": [[-1.67, 3.249, -15.436], [-1.121, 8.615, -15.312], [-4.249, 3.341, -15.098], [0.995, 2.786, -15.289], [-3.71, 9.029, -15.152], [-7.308, 4.032, -15.115], [-1.372, 6.095, -15.075], [1.408, 8.442, -14.949], [1.321, 5.631, -15.087], [-4.051, 6.18, -15.006], [-5.521, 4.789, -13.87], [-5.3, 7.803, -13.561], [2.816, 6.801, -13.467], [-0.312, 4.262, -13.397], [-2.635, 2.642, -12.957], [-2.143, 10.162, -13.13], [-0.27, 1.826, -13.206], [-2.807, 7.54, -12.853], [-2.64, 5.118, -13.005], [0.244, 7.026, -12.738], [-0.481, 9.068, -11.981], [-6.177, 4.821, -11.671], [2.337, 8.281, -11.533], [1.425, 3.686, -11.309], [-4.053, 8.011, -11.018], [0.354, 5.68, -10.78], [-3.934, 2.861, -10.413], [-3.799, 5.799, -10.598], [-3.751, 10.173, -10.422], [-1.483, 4.306, -10.841], [0.036, 0.901, -9.874], [-2.093, 1.986, -8.999], [2.034, 5.888, -8.979], [-1.848, 9.773, -8.902], [-5.592, 5.723, -8.933], [-2.126, 5.708, -8.867], [-1.897, 3.828, -7.468], [1.934, 3.88, -7.634], [-1.913, 7.732, -7.621], [1.841, 7.78, -7.544], [-5.77, 3.89, -7.411], [-0.044, 7.73, -6.153], [-3.836, 3.861, -6.105], [-3.868, 7.742, -6.21], [-0.048, 0.015, -6.167], [0.062, 3.867, -6.158], [0.0, 9.673, -4.788], [-3.869, 5.804, -4.788], [-3.869, 9.673, -4.788], [0.0, 1.935, -4.788], [0.0, 5.804, -4.788], [1.935, 5.804, -3.42], [-1.935, 1.935, -3.42], [-1.935, 5.804, -3.42], [-1.935, 9.673, -3.42], [-5.804, 5.804, -3.42], [1.935, 7.738, -2.052], [-1.935, 3.869, -2.052], [-1.935, 7.738, -2.052], [-5.804, 3.869, -2.052], [1.935, 3.869, -2.052], [-3.869, 7.738, -0.684], [0.0, 0.0, -0.684], [0.0, 3.869, -0.684], [0.0, 7.738, -0.684], [-3.869, 3.869, -0.684], [-3.869, 9.673, 0.684], [0.0, 1.935, 0.684], [0.0, 5.804, 0.684], [-3.869, 1.935, 0.684], [-3.869, 5.804, 0.684], [-1.935, 5.804, 2.052], [-1.935, 9.673, 2.052], [-5.804, 5.804, 2.052], [1.935, 5.804, 2.052], [-1.935, 1.935, 2.052], [-1.935, 7.738, 3.42], [-5.804, 3.869, 3.42], [1.935, 3.869, 3.42], [1.935, 7.738, 3.42], [-1.935, 3.869, 3.42], [0.0, 3.869, 4.788], [0.0, 7.738, 4.788], [-3.869, 3.869, 4.788], [-3.869, 7.738, 4.788], [0.0, 0.0, 4.788], [0.017, 5.821, 6.167], [-3.858, 1.928, 6.137], [-3.901, 5.811, 6.171], [-3.885, 9.681, 6.163], [0.024, 1.915, 6.168], [-1.922, 9.715, 7.484], [-1.927, 1.835, 7.503], [-1.946, 5.87, 7.494], [1.938, 5.818, 7.578], [-5.809, 5.824, 7.598], [-1.883, 3.836, 8.696], [-1.96, 7.836, 8.883], [-5.841, 3.841, 8.944], [1.921, 3.905, 8.979], [1.908, 7.716, 9.029], [-3.779, 3.836, 10.063], [-0.118, 3.928, 10.264], [-0.118, 7.53, 10.35], [-3.878, 7.984, 10.354], [-3.874, 11.515, 10.456], [-3.006, 5.83, 11.128], [0.324, 2.022, 11.625], [-2.981, 2.231, 11.689], [-0.726, 5.669, 11.881], [-4.099, 9.721, 12.16], [1.439, 5.255, 12.557], [-1.853, 10.23, 12.548], [-4.053, 4.247, 12.696], [-0.429, 8.431, 12.657], [-1.394, 1.092, 12.863], [-5.716, 6.804, 12.97], [-3.088, 6.718, 13.271], [1.468, 6.691, 14.42], [-1.946, 4.811, 14.629], [0.405, 1.663, 14.77], [-5.035, 2.599, 14.725], [-4.33, 8.305, 14.787], [-3.721, 10.763, 14.837], [0.632, 4.278, 14.854], [-2.295, 2.202, 14.959], [-1.51, 7.531, 14.863], [-4.727, 5.242, 15.049], [2.678, 8.19, 16.602], [-5.83, 6.905, 16.71], [-0.225, 5.981, 16.637], [-3.477, 3.721, 16.723], [-0.793, 3.301, 16.732], [0.069, 8.741, 16.714], [-6.192, 4.109, 16.828], [-2.748, 9.175, 16.78], [-3.152, 6.429, 16.751], [2.334, 5.635, 16.978], [-4.626, 5.285, 18.832], [-5.022, 2.558, 18.801], [-1.536, 7.584, 18.775], [-1.914, 4.895, 18.75], [0.38, 1.784, 18.774], [-3.897, 10.677, 18.803], [-4.263, 7.987, 18.787], [-2.307, 2.164, 18.786], [1.155, 7.203, 18.722], [0.771, 4.508, 18.778], [-6.188, 4.112, 20.827], [-2.706, 9.139, 20.845], [-3.08, 6.424, 20.814], [-3.47, 3.711, 20.822], [-1.152, 0.633, 20.816], [2.326, 5.674, 20.81], [-5.808, 6.836, 20.825], [0.002, 8.764, 20.802], [-0.385, 6.065, 20.824], [-0.783, 3.34, 20.815], [-3.887, 10.682, 22.909], [-4.231, 7.97, 22.909], [-4.634, 5.265, 22.839], [-5.036, 2.608, 22.89], [1.172, 7.239, 22.831], [0.797, 4.483, 22.809], [0.404, 1.79, 22.889], [-1.55, 7.637, 22.877], [-1.99, 4.876, 22.867], [-2.343, 2.198, 22.884]]}}, {"contact_face": "(111)", "contact_strains_percent": [-1.8, -5.5], "area_angstrom2": 74.9, "formula": "Al52P45Pt70", "electron_barrier_eV": 0.85, "hole_barrier_eV": 1.4, "interface_energy_J_per_m2": -2.02, "rough_electron_barriers_at_the_semiconductors_upper_and_lower_faces_from_the_field_in_its_middle_eV": [1.1, 0.61], "k_mesh": [6, 2, 1], "largest_force_eV_per_angstrom": 0.093, "relaxation_settled": true, "thickest_mixed_layer_angstrom": 6.7, "contact_atoms": 70, "contact_atoms_over_3.6_angstrom_from_the_semiconductors": 17, "structure_from_the_learned_potential": {"lattice_angstrom": [[3.869, 3.869, 0.0], [-11.608, 7.738, 0.0], [-2.032, 1.567, 39.957]], "species": ["Al", "Pt", "Pt", "Pt", "Pt", "Pt", "Pt", "Pt", "Pt", "Pt", "Pt", "Pt", "Al", "Pt", "Pt", "Al", "Pt", "Pt", "Pt", "Pt", "Pt", "Al", "Al", "Al", "Pt", "Al", "Pt", "Pt", "Pt", "Pt", "Pt", "P", "P", "P", "P", "P", "Al", "Al", "Al", "Al", "Al", "P", "P", "P", "P", "P", "Al", "Al", "Al", "Al", "Al", "P", "P", "P", "P", "P", "Al", "Al", "Al", "Al", "Al", "P", "P", "P", "P", "P", "Al", "Al", "Al", "Al", "Al", "P", "P", "P", "P", "P", "Al", "Al", "Al", "Al", "Al", "P", "P", "P", "P", "P", "Al", "Al", "Al", "Al", "Al", "P", "P", "P", "P", "P", "Al", "Al", "Al", "Al", "Al", "P", "P", "P", "P", "P", "Al", "Al", "Al", "Al", "Pt", "P", "Pt", "Pt", "P", "Al", "Pt", "Pt", "P", "P", "Pt", "Pt", "P", "Pt", "Pt", "Pt", "Pt", "Pt", "Pt", "Al", "Al", "Al", "Pt", "Pt", "Pt", "Pt", "Pt", "Pt", "Pt", "Pt", "Pt", "Al", "Al", "Pt", "Pt", "Pt", "Pt", "Pt", "Pt", "Pt", "Pt", "Pt", "Pt", "Pt", "Pt", "Pt", "Pt", "Pt", "Pt", "Pt", "Pt", "Pt", "Pt", "Pt", "Pt", "Pt", "Pt"], "cartesian_positions_angstrom": [[-3.92, 2.733, -16.138], [-4.382, 5.087, -16.742], [-6.895, 5.787, -16.256], [3.236, 3.274, -15.833], [1.327, 1.298, -15.86], [-4.856, 7.672, -16.108], [0.538, 3.898, -15.714], [-7.617, 8.374, -15.878], [-9.572, 6.424, -15.892], [-1.478, 2.072, -15.673], [-1.949, 4.954, -15.806], [-1.942, 7.618, -14.747], [2.047, 3.879, -13.722], [0.2, 5.808, -13.735], [-3.831, 5.767, -14.024], [-1.899, 3.683, -13.721], [-8.02, 5.464, -13.809], [0.142, 2.138, -13.504], [-7.594, 9.91, -13.502], [-9.408, 7.863, -13.559], [-6.071, 7.441, -13.645], [-5.829, 5.208, -12.617], [-1.892, 6.216, -12.455], [-11.225, 7.91, -11.838], [-1.784, 1.438, -11.579], [-7.655, 7.566, -11.82], [-3.751, 3.957, -11.798], [-3.864, 7.542, -11.797], [-0.476, 4.145, -11.646], [2.03, 2.247, -11.5], [-5.815, 9.795, -11.482], [-0.039, 2.319, -10.256], [-7.577, 5.539, -10.363], [-0.094, 6.025, -10.292], [-7.716, 9.271, -10.158], [-3.875, 5.76, -10.276], [-5.688, 9.661, -8.905], [-2.01, 1.937, -8.903], [-1.983, 5.822, -8.876], [1.936, 1.98, -8.872], [-5.756, 5.776, -8.863], [-9.681, 7.737, -7.572], [-5.794, 7.736, -7.539], [1.938, 3.894, -7.527], [-1.935, 3.872, -7.535], [-1.937, 7.737, -7.486], [-11.597, 7.737, -6.153], [-3.872, 7.736, -6.136], [-7.739, 7.744, -6.167], [-0.01, 3.87, -6.15], [-3.861, 3.869, -6.142], [0.0, 1.935, -4.788], [-7.738, 5.804, -4.788], [-7.738, 9.673, -4.788], [0.0, 5.804, -4.788], [-3.869, 5.804, -4.788], [-5.804, 9.673, -3.42], [-1.935, 5.804, -3.42], [-5.804, 5.804, -3.42], [-9.673, 9.673, -3.42], [-1.935, 1.935, -3.42], [-9.673, 7.738, -2.052], [-5.804, 3.869, -2.052], [-5.804, 7.738, -2.052], [1.935, 3.869, -2.052], [-1.935, 3.869, -2.052], [-3.869, 7.738, -0.684], [0.0, 3.869, -0.684], [-3.869, 3.869, -0.684], [-7.738, 7.738, -0.684], [0.0, 0.0, -0.684], [-7.738, 5.804, 0.684], [0.0, 5.804, 0.684], [-3.869, 5.804, 0.684], [-7.738, 9.673, 0.684], [0.0, 1.935, 0.684], [-1.935, 5.804, 2.052], [-9.673, 9.673, 2.052], [-1.935, 1.935, 2.052], [-5.804, 5.804, 2.052], [-5.804, 9.673, 2.052], [-5.804, 3.869, 3.42], [1.935, 3.869, 3.42], [-1.935, 3.869, 3.42], [-5.804, 7.738, 3.42], [-9.673, 7.738, 3.42], [0.0, 3.869, 4.788], [-7.738, 7.738, 4.788], [0.0, 0.0, 4.788], [-3.869, 3.869, 4.788], [-3.869, 7.738, 4.788], [-0.01, 5.824, 6.173], [-7.726, 9.66, 6.15], [-0.019, 1.923, 6.157], [-3.893, 5.803, 6.153], [-7.705, 5.811, 6.169], [-1.975, 5.904, 7.51], [-9.675, 9.605, 7.498], [-5.779, 9.637, 7.514], [-1.944, 1.916, 7.55], [-5.785, 5.818, 7.588], [-1.924, 3.963, 8.83], [1.933, 3.775, 8.865], [-9.682, 7.679, 8.894], [-5.672, 7.76, 8.945], [-2.1, 7.773, 9.005], [-3.894, 3.786, 10.084], [-7.692, 7.774, 10.181], [-0.016, 3.713, 10.228], [-7.758, 11.455, 10.313], [-3.922, 8.122, 10.6], [-2.89, 1.988, 11.345], [-0.576, 1.802, 11.713], [-7.788, 9.505, 11.881], [-5.642, 8.706, 12.145], [-4.336, 6.377, 12.314], [-6.979, 6.73, 12.47], [-3.984, 3.912, 12.507], [-6.282, 4.427, 12.466], [1.64, 2.322, 12.286], [-10.12, 7.762, 12.581], [0.447, 4.26, 12.894], [-1.844, 4.034, 13.438], [-5.265, 9.64, 14.194], [-3.355, 7.488, 14.372], [-1.112, 5.83, 14.606], [-5.214, 5.518, 14.523], [-0.581, 2.459, 14.725], [-9.387, 9.861, 14.494], [-7.375, 11.516, 14.748], [-7.524, 7.829, 14.781], [1.261, 4.87, 15.313], [-3.017, 3.733, 15.408], [-5.448, 7.73, 16.241], [1.211, 2.926, 16.915], [-0.6, 0.85, 16.904], [-9.401, 7.811, 16.476], [-7.37, 5.755, 16.308], [-7.431, 9.698, 16.484], [-3.204, 6.022, 16.713], [-0.148, 5.802, 17.218], [-5.387, 4.009, 16.663], [-1.307, 3.464, 17.252], [-3.089, 5.337, 19.346], [-0.526, 4.648, 19.539], [-1.154, 7.298, 19.4], [-2.463, 2.732, 19.365], [0.153, 2.064, 19.314], [-8.851, 9.17, 18.945], [-6.252, 8.54, 18.733], [2.083, 3.999, 19.324], [-6.928, 11.106, 18.972], [-8.186, 6.602, 18.734], [-5.513, 5.892, 18.336], [-3.648, 7.885, 18.612], [-4.456, 4.795, 21.837], [-1.886, 4.08, 21.862], [-2.529, 6.71, 21.79], [0.064, 6.036, 21.885], [-1.193, 1.466, 21.708], [-10.184, 8.557, 21.539], [-7.619, 7.934, 21.186], [0.742, 3.404, 21.74], [-8.228, 10.482, 21.624], [-5.658, 9.832, 21.311], [-6.948, 5.322, 20.92], [-5.01, 7.27, 20.978]]}, "structure_relaxed_in_r2scan": {"lattice_angstrom": [[3.869, 3.869, 0.0], [-11.608, 7.738, 0.0], [-2.04, 1.566, 39.937]], "species": ["Al", "Pt", "Pt", "Pt", "Pt", "Pt", "Pt", "Pt", "Pt", "Pt", "Pt", "Pt", "Al", "Pt", "Pt", "Al", "Pt", "Pt", "Pt", "Pt", "Pt", "Al", "Al", "Al", "Pt", "Al", "Pt", "Pt", "Pt", "Pt", "Pt", "P", "P", "P", "P", "P", "Al", "Al", "Al", "Al", "Al", "P", "P", "P", "P", "P", "Al", "Al", "Al", "Al", "Al", "P", "P", "P", "P", "P", "Al", "Al", "Al", "Al", "Al", "P", "P", "P", "P", "P", "Al", "Al", "Al", "Al", "Al", "P", "P", "P", "P", "P", "Al", "Al", "Al", "Al", "Al", "P", "P", "P", "P", "P", "Al", "Al", "Al", "Al", "Al", "P", "P", "P", "P", "P", "Al", "Al", "Al", "Al", "Al", "P", "P", "P", "P", "P", "Al", "Al", "Al", "Al", "Pt", "P", "Pt", "Pt", "P", "Al", "Pt", "Pt", "P", "P", "Pt", "Pt", "P", "Pt", "Pt", "Pt", "Pt", "Pt", "Pt", "Al", "Al", "Al", "Pt", "Pt", "Pt", "Pt", "Pt", "Pt", "Pt", "Pt", "Pt", "Al", "Al", "Pt", "Pt", "Pt", "Pt", "Pt", "Pt", "Pt", "Pt", "Pt", "Pt", "Pt", "Pt", "Pt", "Pt", "Pt", "Pt", "Pt", "Pt", "Pt", "Pt", "Pt", "Pt", "Pt", "Pt"], "cartesian_positions_angstrom": [[-3.908, 2.719, -16.138], [-4.344, 5.1, -16.716], [-6.862, 5.805, -16.249], [3.243, 3.255, -15.863], [1.295, 1.303, -15.89], [-4.792, 7.668, -16.111], [0.569, 3.913, -15.712], [-7.617, 8.388, -15.93], [-9.55, 6.408, -15.973], [-1.453, 2.072, -15.623], [-1.92, 4.913, -15.764], [-1.952, 7.567, -14.783], [2.12, 3.91, -13.732], [0.202, 5.804, -13.717], [-3.835, 5.71, -13.979], [-1.919, 3.688, -13.646], [-8.09, 5.399, -13.846], [0.19, 2.232, -13.508], [-7.577, 9.932, -13.534], [-9.352, 7.849, -13.639], [-6.137, 7.372, -13.736], [-5.886, 5.166, -12.674], [-1.9, 6.213, -12.469], [-11.155, 7.963, -11.904], [-1.727, 1.464, -11.621], [-7.654, 7.533, -11.844], [-3.815, 3.939, -11.757], [-3.902, 7.512, -11.799], [-0.417, 4.162, -11.598], [2.044, 2.281, -11.466], [-5.864, 9.783, -11.497], [-0.044, 2.328, -10.212], [-7.601, 5.537, -10.384], [-0.124, 6.035, -10.234], [-7.718, 9.187, -10.142], [-3.886, 5.756, -10.255], [-5.7, 9.665, -8.922], [-2.027, 1.948, -8.908], [-2.008, 5.812, -8.844], [1.934, 1.988, -8.88], [-5.788, 5.781, -8.867], [-9.682, 7.742, -7.575], [-5.792, 7.738, -7.54], [1.943, 3.901, -7.529], [-1.938, 3.868, -7.514], [-1.946, 7.742, -7.484], [-11.596, 7.739, -6.16], [-3.878, 7.737, -6.14], [-7.741, 7.744, -6.177], [-0.001, 3.868, -6.155], [-3.868, 3.869, -6.144], [0.0, 1.935, -4.788], [-7.738, 5.804, -4.788], [-7.738, 9.673, -4.788], [0.0, 5.804, -4.788], [-3.869, 5.804, -4.788], [-5.804, 9.673, -3.42], [-1.935, 5.804, -3.42], [-5.804, 5.804, -3.42], [-9.673, 9.673, -3.42], [-1.935, 1.935, -3.42], [-9.673, 7.738, -2.052], [-5.804, 3.869, -2.052], [-5.804, 7.738, -2.052], [1.935, 3.869, -2.052], [-1.935, 3.869, -2.052], [-3.869, 7.738, -0.684], [0.0, 3.869, -0.684], [-3.869, 3.869, -0.684], [-7.738, 7.738, -0.684], [0.0, 0.0, -0.684], [-7.738, 5.804, 0.684], [0.0, 5.804, 0.684], [-3.869, 5.804, 0.684], [-7.738, 9.673, 0.684], [0.0, 1.935, 0.684], [-1.935, 5.804, 2.052], [-9.673, 9.673, 2.052], [-1.935, 1.935, 2.052], [-5.804, 5.804, 2.052], [-5.804, 9.673, 2.052], [-5.804, 3.869, 3.42], [1.935, 3.869, 3.42], [-1.935, 3.869, 3.42], [-5.804, 7.738, 3.42], [-9.673, 7.738, 3.42], [0.0, 3.869, 4.788], [-7.738, 7.738, 4.788], [0.0, 0.0, 4.788], [-3.869, 3.869, 4.788], [-3.869, 7.738, 4.788], [-0.007, 5.822, 6.167], [-7.734, 9.661, 6.145], [-0.015, 1.925, 6.153], [-3.894, 5.799, 6.146], [-7.708, 5.81, 6.163], [-1.972, 5.892, 7.503], [-9.675, 9.607, 7.508], [-5.788, 9.64, 7.511], [-1.94, 1.919, 7.546], [-5.787, 5.817, 7.585], [-1.922, 3.958, 8.83], [1.936, 3.794, 8.856], [-9.688, 7.676, 8.892], [-5.688, 7.761, 8.933], [-2.098, 7.755, 8.989], [-3.894, 3.77, 10.092], [-7.703, 7.738, 10.189], [-0.01, 3.715, 10.222], [-7.763, 11.467, 10.316], [-3.92, 8.115, 10.565], [-2.85, 1.992, 11.37], [-0.531, 1.814, 11.711], [-7.781, 9.514, 11.856], [-5.62, 8.77, 12.102], [-4.311, 6.376, 12.298], [-6.915, 6.777, 12.476], [-3.988, 3.913, 12.522], [-6.273, 4.453, 12.4], [1.664, 2.352, 12.346], [-10.123, 7.771, 12.624], [0.37, 4.263, 12.856], [-1.87, 4.056, 13.526], [-5.201, 9.631, 14.161], [-3.357, 7.533, 14.319], [-1.106, 5.902, 14.58], [-5.205, 5.555, 14.531], [-0.578, 2.413, 14.702], [-9.349, 9.741, 14.524], [-7.416, 11.439, 14.75], [-7.547, 7.839, 14.767], [1.232, 4.897, 15.314], [-2.975, 3.765, 15.5], [-5.47, 7.753, 16.204], [1.272, 2.918, 16.896], [-0.568, 0.844, 16.9], [-9.415, 7.717, 16.505], [-7.362, 5.764, 16.328], [-7.48, 9.657, 16.564], [-3.227, 6.108, 16.659], [-0.193, 5.801, 17.202], [-5.357, 4.047, 16.695], [-1.23, 3.4, 17.259], [-3.085, 5.34, 19.326], [-0.529, 4.644, 19.517], [-1.153, 7.31, 19.385], [-2.476, 2.734, 19.331], [0.144, 2.067, 19.284], [-8.856, 9.161, 18.984], [-6.242, 8.536, 18.74], [2.079, 4.004, 19.298], [-6.926, 11.099, 19.016], [-8.187, 6.597, 18.779], [-5.522, 5.92, 18.377], [-3.646, 7.895, 18.622], [-4.457, 4.804, 21.859], [-1.89, 4.075, 21.824], [-2.528, 6.716, 21.778], [0.052, 6.042, 21.86], [-1.203, 1.478, 21.679], [-10.192, 8.556, 21.509], [-7.617, 7.943, 21.192], [0.749, 3.401, 21.708], [-8.242, 10.487, 21.586], [-5.662, 9.841, 21.313], [-6.946, 5.332, 20.958], [-5.005, 7.275, 20.974]]}}], "notes_on_the_results": {"notes": ["in all of its cells the two crystals have mixed, so the interface isn't abrupt: the barrier there is that of the mixed layer found, and not of the contact's own crystal and face, and the interface energy includes the heat of that reaction, as far as this thin cell and short search let it go", "the search could add or remove atoms at the chemical potentials given, as if from a reservoir, and the interface energy includes what that gained; had the two crystals been their only source, with pure elements left over, the same cells would give −1.35 J/m², or less if those elements reacted in turn", "in cell 2 the thin contact has sheared, changed its structure or lost its order, as most atoms in its middle have left its crystal's sites, and the interface energy includes what that gained"]}, "run_times": ["structure search with the learned potential PET-MAD, 5 runs (88 to 168 atoms): 400 to 686 s each on 16 vCPUs (AMD EPYC, Intel Xeon).", "r²SCAN relaxation in our DFT code, 2 runs (167 to 168 atoms): 184 to 277 s each on 16 vCPUs (AMD EPYC).", "r²SCAN single point in our DFT code (168 atoms): 2,017 s on 16 vCPUs (Intel Xeon).", "r²SCAN single point in our DFT code (167 atoms): 235 s on 16 vCPUs (Intel Xeon)."]}